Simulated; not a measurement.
{"step": "Si(CH3)2(OC(CH3)(CHC(CH3)(O)))* → Si(CH3)(OC(CH3)(CHC(CH3)(O)))* + CH3*", "face": "Ru(0001)", "about": "Part of a network of reactions for the thermal atomic layer deposition of Ru on itself. The slab was cut from the crystal at rev-vdW-DF2's lattice (a = 2.711, c = 4.276 Å), and is 6.4 Å thick, with its lowest 50% of atoms held. In rev-vdW-DF2's tests of this slab with Cl, CO and an adatom, a finer k-mesh than the energies' moved an energy of adsorption by up to 0.01 eV (0.5%), a wider cell (where the site was the same) by 0.01 eV (0.6%), and more held layers by 0.07 eV (3.3%), where the percentages are of those energies' mean size.", "method": "Plane-wave PAW DFT in our DFT code. rev-vdW-DF2 made the structures and vibrations, from starts that learned potentials proposed, and r²SCAN+rVV10, optB88-vdW and RPBE are single points on those structures. optB88-vdW is close kin to rev-vdW-DF2, so their agreement shows little, and RPBE has no dispersion, so it binds large fragments too weakly. A star marks what is adsorbed. Each fragment is alone in its cell on a clean face, where a film that grows is crowded and rough. Energies are electronic, with no zero-point energy unless they say so. The slab is Ru100, with its lowest 50 atoms held, in a cell of 1.59 nm² by 25 Å, with a dipole correction. Its k-mesh is 2×2 shifted for structures and 3×3 shifted for energies, which are extrapolated from a Gaussian smearing of 0.2 eV. Each energy had a search for lower electronic states. rev-vdW-DF2's also tested for a magnet, and the other methods have spin only where it found one. Wavenumbers are with the slab held still, so by the reduced mass the stretch of a bond to one of its atoms is too low, by up to about half where that atom is much the lighter. Reactants and products are each at their lowest found, and apart, from runs that aren't among those timed here. Atoms count as bonded within 1.22 times the sum of their covalent radii plus 0.1 Å, and hollows of different stacking aren't told apart.", "search": "The learned potential PET-MAD began 18 scans and 40 guesses with the bonds half made, and refined the lowest, which it also tried at 24 other places. Another learned potential climbed from 32 copies of the lowest tops. DFT tried 3 of the lowest paths, and a lower one may exist. Moves between sites and conformers are taken to be faster than the step. One calculator jumped between all these structures, which is the likely cause of any warning on its trajectory's energy.", "known_errors": ["Against 15 barriers of small molecules on Ru, Rh, Ir and NiAl, derived from measurements (three are those of functionals that match molecular beams, one of them RPBE), the mean absolute error was 0.41 eV (46% of the mean size) in rev-vdW-DF2, 0.50 (55%) in r²SCAN+rVV10, 0.35 (39%) in optB88-vdW and 0.16 (18%) in RPBE. On average rev-vdW-DF2 put the 7 from the gas 0.56 eV (77%) too low, the 5 splittings on the surface 0.29 eV (31%) too low and the 3 recombinations 0.28 eV (22%) too high. In rev-vdW-DF2, 29 differences between them of over 0.2 eV (0.87 on average) were 58% off, and 86% had the right sign. So rev-vdW-DF2 missed our pass mark (0.2 eV and 25%, with differences under 50% off and 85% right in sign). RPBE met it. Trends between faces are barely tested. No measured case had a halogen, a precursor or a large ligand, or was on Mo or a silicide.", "A random 162 steps were searched again on PET-MAD alone, about three times as hard and from another seed. In rev-vdW-DF2 its top was over 0.1 eV lower (about 14% of a typical barrier) in 24, and that much higher in 11. Only 10 of the lower ones were converged saddles that lead to the products, and those were at most 0.5 eV lower.", "As a test of the program alone, VASP made r²SCAN+rVV10 single points on the same structures for 1099 steps of smaller fragments without spin. Its barriers differed from our DFT code's by a mean 0.004 eV (0.6% of their mean size), and by at most 0.03."], "outcome": "The top is a saddle that was converged on DFT's forces, with a negative curvature along its mode. DFT relaxations from its two sides gave the structures before and after it. Those could stop at 0.05 eV/Å, so either may be a shelf and no true minimum.", "top_above_the_reactants_eV": {"rev-vdW-DF2": 0.27, "r²SCAN+rVV10": 0.28, "optB88-vdW": 0.29, "RPBE": 0.28, "range": "0.02 eV, 7% of their mean size (0.02 eV without RPBE)"}, "reaction_energy_eV": {"rev-vdW-DF2": -0.45, "r²SCAN+rVV10": -0.48, "optB88-vdW": -0.34, "RPBE": -0.37, "range": "0.14 eV, 34% of their mean size (0.14 eV without RPBE)", "signs": "agree"}, "rates": {"about": "By transition-state theory, at kT/h over the highest in free energy of the top and the two sides, with no tunnelling, diffusion or count of equivalent paths. Where two fragments meet, a constant is per site, and is to be multiplied by both coverages. The adsorbate's atoms vibrate harmonically on a rigid slab, with imaginary modes and those under 50 cm⁻¹ raised to that, which understates the entropy of what is loosely bound.", "°C": [200, 300, 400], "forward": {"rev-vdW-DF2_zero_point_change_to_the_top_eV": -0.03, "rev-vdW-DF2_prefactor_over_the_top_at_300_°C_per_s": "5.5e+12", "log10_rate_constant_per_s": {"rev-vdW-DF2": [10.2, 10.7, 11.0], "r²SCAN+rVV10": [10.0, 10.5, 10.9], "optB88-vdW": [9.9, 10.4, 10.8], "RPBE": [10.0, 10.5, 10.9], "range": [0.3, 0.3, 0.2], "range_without_RPBE": [0.3, 0.3, 0.2]}}, "backward": {"rev-vdW-DF2_zero_point_change_to_the_top_eV": 0.05, "rev-vdW-DF2_prefactor_over_the_top_at_300_°C_per_s": "4.8e+12", "log10_rate_constant_per_s": {"rev-vdW-DF2": [4.5, 5.9, 6.9], "r²SCAN+rVV10": [4.0, 5.5, 6.6], "optB88-vdW": [5.4, 6.6, 7.5], "RPBE": [5.2, 6.5, 7.4], "range": [1.4, 1.1, 0.9], "range_without_RPBE": [1.4, 1.1, 0.9]}}}, "in_rev-vdW-DF2": {"apart": {"Si(CH3)2(OC(CH3)(CHC(CH3)(O)))*": "O to 1 Ru (×2); C to 1 Ru (×3); Si to 3 Ru", "CH3*": "C to 3 Ru", "Si(CH3)(OC(CH3)(CHC(CH3)(O)))*": "Si to 3 Ru; O to 1 Ru (×2); C to 1 Ru (×2)"}, "along_the_path": {"before": {"eV_against_the_top_on_the_structures_mesh": -0.26, "parting_Si15–C16_Å": 1.92, "bonded": "O to 1 Ru (×2); C to 1 Ru (×3); Si to 3 Ru"}, "top": {"eV_against_the_top_on_the_structures_mesh": 0.0, "parting_Si15–C16_Å": 2.3, "bonded": "O to 1 Ru (×2); C to 1 Ru (×3); Si to 3 Ru"}, "after": {"eV_against_the_top_on_the_structures_mesh": -0.4, "parting_Si15–C16_Å": 3.01, "bonded": "O to 1 Ru (×2); C to 1 Ru (×2); Si to 3 Ru; C to 2 Ru; H to 1 Ru"}}, "at_the_top": {"bonds_to_the_slab_Å": {"O6–Ru(s)": [2.05], "C7–Ru(s)": [2.22], "C9–Ru(s)": [2.2], "O14–Ru(s)": [2.23], "Si15–Ru(s)": [2.34, 2.42, 2.82], "C16–Ru(s)": [2.26]}, "own_bonds_Å": {"C1–C5": 1.51, "C5–O6": 1.32, "C5–C7": 1.42, "C7–C9": 1.5, "C9–C10": 1.52, "C9–O14": 1.48, "O14–Si15": 1.76, "Si15–C16": 2.3, "Si15–C20": 1.88}, "bader_charge_e": -0.43, "bader_charges_e": {"C1": 0.0, "C5": 0.62, "O6": -1.07, "C7": -0.12, "C9": 0.26, "C10": 0.02, "O14": -1.24, "Si15": 1.92, "C16": -0.39, "C20": -0.71}, "work_function_eV": {"clean": 5.29, "with_it": 4.49}, "d_band_centre_of_the_bonded_atoms_when_clean_eV": -1.46, "largest_move_of_a_slab_atom_Å": 0.16, "wavenumbers_cm-1": "162i 88 93 104 107 138 147 171 184 201 215 234 247 255 275 287 292 307 321 359 378 429 445 497 551 585 592 633 694 718 728 767 769 803 876 909 969 977 1004 1033 1144 1156 1189 1228 1291 1334 1350 1359 1361 1380 1388 1394 1403 1419 1427 1434 2724 2737 2890 2896 2932 2944 2994 3011 3019 3023 3029 3035 3037", "structure_Å": "C1 0.00 0.00 2.87; H2 0.27 0.43 3.85; H3 -0.34 -1.04 2.99; H4 0.95 0.00 2.29; C5 -1.04 0.89 2.25; O6 -0.67 2.15 2.06; C7 -2.40 0.48 2.18; H8 -2.64 -0.47 2.67; C9 -3.54 1.45 2.08; C10 -3.57 2.51 3.16; H11 -4.39 3.23 3.00; H12 -2.63 3.07 3.15; H13 -3.69 2.04 4.15; O14 -4.73 0.57 2.16; Si15 -6.35 1.22 1.94; C16 -7.48 -0.75 2.30; H17 -6.59 -0.86 2.96; H18 -7.71 -1.82 2.06; H19 -8.32 -0.36 2.88; C20 -6.95 1.87 3.59; H21 -6.67 1.22 4.43; H22 -6.53 2.87 3.76; H23 -8.05 1.97 3.56; Ru(s) -0.63 2.37 0.02; Ru(s) -1.97 -0.01 0.05; Ru(s) -3.39 2.33 0.06; Ru(s) -4.69 0.00 0.00; Ru(s) -6.07 2.44 -0.04; Ru(s) -7.43 -0.02 0.16"}}, "notes": ["Whatever has over nine atoms other than H is in a wider cell than the rest. Each energy is taken against its own cell's clean slab."], "run_times": ["a search for a fragment's poses with the learned potential PET-MAD (123 atoms): 801 s on 16 vCPUs (AMD EPYC).", "a search for a step's saddles with the learned potential PET-MAD (123 atoms): 1,347 s on 16 vCPUs (Intel Xeon).", "rev-vdW-DF2 search for a saddle and its ends in our DFT code, with the learned potential PET-MAD choosing the steps (123 atoms): 1,695 s on 16 vCPUs (AMD EPYC).", "rev-vdW-DF2 relaxation of a slab in our DFT code (100 atoms): 82 s on 16 vCPUs (AMD EPYC).", "rev-vdW-DF2 single point on a slab in our DFT code, with a search for lower electronic states, 3 runs (100 to 123 atoms): 47 to 995 s each on 16 vCPUs (AMD EPYC).", "r²SCAN+rVV10 single point on a slab in our DFT code, with a search for lower electronic states, 2 runs (100 to 123 atoms): 266 to 364 s each on 16 vCPUs (AMD EPYC).", "optB88-vdW single point on a slab in our DFT code, with a search for lower electronic states, 2 runs (100 to 123 atoms): 78 to 167 s each on 16 vCPUs (AMD EPYC).", "RPBE single point on a slab in our DFT code, with a search for lower electronic states, 2 runs (100 to 123 atoms): 54 to 148 s each on 16 vCPUs (AMD EPYC, Intel Xeon).", "searches for saddles and their ends with a learned potential, and not DFT (123 atoms): 24 s on one shared H100.", "rev-vdW-DF2 force constants of an adsorbate by finite differences in our DFT code, 4 runs (123 atoms): 1,132 to 2,534 s each on 16 vCPUs (AMD EPYC, Intel Xeon)."]}